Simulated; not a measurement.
{"formula": "Sc4BiS2", "space_group": "Cmcm", "property": "surface energy and work function", "of": {"face": "(1 0 0)", "termination": "Sc4BiS2, with Sc4BiS2 at 1.92 Å beneath it as cut"}, "method": {"name": "r²SCAN on a slab", "program": "dft", "known_error": "In our r²SCAN tests, work functions were 0.2 eV too low on average and up to 0.7 (37 faces of 16 crystals), and five elements' mean surface energies within 21% of measurement; compounds' are untested."}, "notes": ["The surface stress is rough: in our test on one face of a metal, it went from 0.8 to 1.9 N/m with the mesh and the thickness.", "The slab is bare and stoichiometric. A learned potential (PET-OMat) chose its cut and starting positions, from which r²SCAN relaxed it. A reconstruction may have been missed, and no other thickness was tried.", "The values leave out spin–orbit coupling."], "structure": {"cell": {"a": 3.846, "b": 12.199, "c": 12.442}, "sites": [["Sc", "4a", 0, 0, 0], ["Sc", "4c", 0, 0.425, 0.25], ["Sc", "8f", 0, 0.2599, 0.6144], ["Bi", "4c", 0, 0.1077, 0.25], ["S", "8f", 0, 0.3678, 0.0572]], "relaxed_in": "r²SCAN", "starting_structure": "a calculated one from the Alexandria database", "slab": {"atoms": 84, "thickness_A": 11.5, "surface_cell": {"a": 12.2, "b": 12.44, "gamma": 90.0}}}, "values": {"surface_energy_J_per_m2": 1.22, "work_function_eV": 3.23, "tensile_surface_stress_averaged_over_directions_N_per_m": 0.3, "outer_atoms_move_out_from_slab_middle_A": {"Sc": -0.23, "Bi": 0.31, "S": -0.03}}, "ground_state": {"method": "r²SCAN", "program": "dft", "energy_above_hull_meV_per_atom": 9, "magnetic_order": "none"}, "notes_on_the_results": {"notes": ["The cut breaks 10.5 Sc–S (2.58 to 2.61 Å), 7.9 Sc–Bi (2.94 to 3.03 Å) and 7.9 Sc–Sc (3.41 to 3.44 Å) bonds per nm², for the two new faces together."]}, "run_times": {"this_property": ["The learned potential PET-OMat, first guess at the structure, which DFT may not use (14 atoms): 10 s on 4 vCPUs (AMD EPYC).", "The learned potential PET-OMat, screening and relaxations of candidate slabs, 3 runs (at most 112 atoms): from 49 s (1 face) to 4.3 min (14 faces) on 16 vCPUs, summing to 6.2 min.", "r²SCAN relaxation in a fixed cell, 2 runs (cell with vacuum): 44 s (56 atoms, 15 k-points, 6 steps) and 64 s (28 atoms, 30 k-points, 5 steps) on 16 vCPUs (AMD EPYC).", "r²SCAN single point, 3 runs: from 88 s (14 atoms, 840 k-points) to 4.9 min (28 atoms, 75 k-points, cell with vacuum) on 4 vCPUs, summing to 8.5 min.", "r²SCAN single point (28 atoms, 450 k-points): 4 s on one H100 GPU.", "r²SCAN relaxation in a fixed cell, 2 runs (cell with vacuum, 5 steps): 37 s (14 atoms, 60 k-points) and 63 s (84 atoms, 9 k-points) on 16 vCPUs (AMD EPYC).", "r²SCAN single point, 4 runs: from 40 s (14 atoms, 810 k-points) to 94 s (14 atoms, 850 k-points) on 16 vCPUs (AMD EPYC), summing to 4.3 min.", "Together these used 4.3 vCPU-hours and 4 s of an H100.", "These runs were for 4 cuts of its faces together."]}}